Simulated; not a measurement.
{"formula": "Ba2SnBr", "space_group": "C2/m", "property": "plasma frequency and Fermi velocity", "method": {"name": "r²SCAN+rVV10", "program": "The DFT code and BoltzTraP2 26.3.1", "known_error": "In our tests on 28 metals, its plasma frequencies missed the measured ones by 13% in the median and were mostly too high, most of all in the magnets Fe and FeSn, at 1.7 and 2.6 times the measured."}, "notes": ["BoltzTraP2 interpolated the bands from 11622 irreducible k-points. The sums over the Fermi surface are at 300 K, without spin–orbit coupling. The plasma frequency is Drude's, unscreened. All electrons are taken to have one mean free path λ, which isn't calculated. Correlations that make electrons heavier are left out."], "caution": "Some of these results are doubtful; see the notes after them.", "structure": {"cell": {"a": 13.92, "b": 6.918, "c": 6.953, "beta": 109.44}, "sites": [["Ba", "4i", 0.1324, 0, 0.4528], ["Ba", "4i", 0.3673, 0, 0.0912], ["Sn", "4i", 0.0962, 0, 0.9421], ["Br", "4i", 0.3808, 0, 0.5898]], "relaxed_in": "r²SCAN+rVV10", "starting_structure": "a calculated one from the Alexandria database"}, "values": {"plasma_frequency_eV": 0.52, "rms_fermi_velocity_1e5_m_per_s": 2.56, "resistivity_times_mean_free_path_1e-16_ohm_m2": 496, "lowest_plasma_frequency_eV": 0.36, "highest_plasma_frequency_eV": 0.6, "resistivity_times_mean_free_path_along_best_axis_1e-16_ohm_m2": 358, "resistivity_times_mean_free_path_along_worst_axis_1e-16_ohm_m2": 910}, "ground_state": {"method": "r²SCAN+rVV10", "program": "dft", "energy_above_hull_meV_per_atom": 70, "magnetic_order": "none"}, "notes_on_the_results": {"notes": ["The plasma frequency is 0.60 eV at 12° from c, 0.57 along b and 0.36 at 12° from the normal to the bc plane, with a root mean square of 0.52. On their own k-mesh, these sums have 0.063 states per eV and atom at the Fermi level.", "The resistivity times λ is 358 × 10⁻¹⁶ Ω m² at 13° from c, 464 along b and 910 at 13° from the normal to the bc plane, with a harmonic mean of 496.", "In this method it has few carriers, whose number rests on a slight overlap of the bands, so these figures are only rough.", "The remaining notes are on the crystal's structure and ground state.", "The ground state's bands, in r²SCAN+rVV10, touch or overlap only slightly, and that functional can close a real gap."]}, "run_times": {"this_property": ["r²SCAN+rVV10 single point with band energies, 15 runs (8 atoms, 144 k-points): from 7 s (bands at 182 k-points) to 77 s (bands at 2,905 k-points) on 16 vCPUs, summing to 7.7 min.", "BoltzTraP2, band interpolation and Boltzmann transport, 4 runs (8 atoms, 5 bands): from 1 s (72 irreducible k-points) to 6 s (1,356 irreducible k-points) on 4 vCPUs (AMD EPYC), summing to 10 s.", "BoltzTraP2, band interpolation and Boltzmann transport, 2 runs (8 atoms, 5 bands): 34 s (4,075 irreducible k-points) and 5.1 min (11,622 irreducible k-points) on 32 vCPUs (AMD EPYC).", "Together these used 5.1 vCPU-hours."]}}